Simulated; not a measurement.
{"formula": "Ag3IrI2Cl6", "space_group": "C2/m", "property": "electric field gradients and quadrupole couplings", "method": {"name": "r²SCAN+rVV10", "program": "dft", "known_error": "These runs use's own PAW data, which differ from the ground state's."}, "notes": ["The gradients are for atoms at rest. Vzz is the tensor's principal value of largest size. A coupling is the size of eQVzz/h, for the isotope's tabulated quadrupole moment Q (Stone, IAEA, INDC(NDS)-0833, 2021). A site's number counts its element's sites in the structure's order.", "Spin–orbit coupling is left out, which can move the gradients at and beside Ir and I. In our tests it moved some heavy elements' by next to nothing, and Bi's in Bi₂Se₃ by over half."], "caution": "Some of these results are doubtful; see the notes after them.", "structure": {"cell": {"a": 13.954, "b": 7.25, "c": 5.852, "beta": 90.26}, "sites": [["Ag", "2a", 0, 0, 0], ["Ag", "4f", 0.25, 0.25, 0.5], ["Ir", "2d", 0, 0.5, 0.5], ["I", "4i", 0.1859, 0, 0.1796], ["Cl", "4i", 0.3682, 0, 0.7382], ["Cl", "8j", 0.0751, 0.2713, 0.7179]], "relaxed_in": "r²SCAN+rVV10", "starting_structure": "a calculated one from the Alexandria database"}, "values": {"sites": {"Ag1": {"Vzz_1e21_V_per_m2": -2.53, "asymmetry": 0.36}, "Ag2": {"Vzz_1e21_V_per_m2": 2.19, "asymmetry": 0.98}, "Ir": {"Vzz_1e21_V_per_m2": 6.79, "asymmetry": 0.56, "Vzz_axis": "at 16° to its shortest bond (to Cl)", "isotope": "191Ir", "quadrupole_coupling_size_MHz": 134, "highest_NQR_line_MHz": 70.4}, "I": {"Vzz_1e21_V_per_m2": -42.8, "asymmetry": 0.58, "isotope": "127I", "quadrupole_coupling_size_MHz": 712, "highest_NQR_line_MHz": 202}, "Cl1": {"Vzz_1e21_V_per_m2": 16.6, "asymmetry": 0.02, "isotope": "35Cl", "quadrupole_coupling_size_MHz": 32.8, "highest_NQR_line_MHz": 16.4}, "Cl2": {"Vzz_1e21_V_per_m2": 18.7, "asymmetry": 0.89, "isotope": "35Cl", "quadrupole_coupling_size_MHz": 37.0, "highest_NQR_line_MHz": 20.8}}}, "ground_state": {"method": "r²SCAN+rVV10", "program": "dft", "energy_above_hull_meV_per_atom": 30, "magnetic_order": "none"}, "notes_on_the_results": {"notes": ["By Löwdin's projections in the DFT code, Ir's d orbitals hold 7.51 electrons, and dxy + dx²−y² − (dxz + dyz)/2 − dz² is +0.13, with z along the axis of Vzz. These counts move charge from anions to cations, so they compare only between sites with like neighbours, and to about 0.03 electron. A positive imbalance makes Vzz more positive, but uneven p orbitals, which aren't counted, often outweigh it.", "The gradient at Ir is less sure than the known error says.", "At Ag1, Ag2, I, Cl1 and Cl2, a coarser mesh of k-points may change the gradient by up to a quarter, or by 0.04 × 10²¹ V/m² where it is small.", "Where the asymmetry is near 1, Vzz's sign and axis say little.", "The remaining notes are on the crystal's structure and ground state.", "In our runs, under 1% of the halogen-rich crystals that began from a measured structure were metals without moments. So the real crystal may distort, split its valences or take moments, and have a gap, though HSE06 seldom opened one in such a metal's own structure."]}, "run_times": {"this_property": ["r²SCAN+rVV10 single point with electric field gradients (12 atoms, 720 k-points): 45 s on 16 vCPUs (Intel Xeon).", "r²SCAN+rVV10 single point with electric field gradients on a coarser k-mesh as a check (12 atoms, 336 k-points): 43 s on 4 vCPUs (Intel Xeon).", "r²SCAN+rVV10 single point (12 atoms, 336 k-points): 15 s on 16 vCPUs (AMD EPYC).", "Together these used 19 vCPU-minutes."]}}